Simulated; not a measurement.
{"formula": "MgHf5Rh6", "space_group": "Immm", "property": "relaxed structure and formation energy", "method": {"name": "r²SCAN", "program": "dft", "known_error": "On alloys and other crystals with few anions or none in our tests, it missed measured formation enthalpies by 0.05 eV per atom and volumes by 1.5% on average. Its competing phases and elements may have used any of our builds. Put on one zero, their energies agreed within 0.13 meV per atom in nine of ten, but about one magnetic run in fifty ended in another state."}, "notes": ["A learned potential took the relaxation's first steps, and DFT finished it. No distortion of lower symmetry was looked for, except any that an order of spins or orbitals brings, so the crystal may be unstable against one.", "The values with spin–orbit coupling rest on a further run, with no atom moved. All the others leave it out.", "The hull is built from a list of measured and predicted phases of these elements, in the same method. Most of those were relaxed by a learned potential and then loosely by DFT, which in a few left the potential's cell as it was.", "In our tests the cohesive energies of 22 transition metals missed by 0.4 eV per atom on average, and a compound carries its elements' errors in proportion.", "The states at the Fermi level are averaged over about 0.1 eV.", "A label such as Hf1 counts that element's sites, in the structure's order.", "The formation energy is relative to hcp Mg, hcp Hf and fcc Rh.", "Our list of phases has no other structure of this formula, so none was compared."], "structure": {"cell": {"a": 4.636, "b": 6.266, "c": 13.973}, "sites": [["Mg", "2a", 0, 0, 0], ["Hf", "2d", 0.5, 0, 0.5], ["Hf", "4i", 0, 0, 0.3345], ["Hf", "4j", 0.5, 0, 0.1613], ["Rh", "4h", 0, 0.2426, 0.5], ["Rh", "8l", 0, 0.2534, 0.1716]], "relaxed_in": "r²SCAN", "before_relaxation": {"source": "a calculated one from the Alexandria database", "space_group": "Immm", "cell": {"a": 4.573, "b": 6.56, "c": 13.737}, "sites": [["Mg", "2a", 0, 0, 0], ["Hf", "2d", 0.5, 0, 0.5], ["Hf", "4i", 0, 0, 0.3328], ["Hf", "4j", 0.5, 0, 0.1608], ["Rh", "4h", 0, 0.2427, 0.5], ["Rh", "8l", 0, 0.2541, 0.1696]]}}, "values": {"formation_energy_eV_per_atom": -0.892, "energy_above_hull_meV_per_atom": 41, "cohesive_energy_eV_per_atom": 6.41, "band_gap_eV": 0.0, "states_at_fermi_level_per_eV_per_atom": 0.59, "unenhanced_sommerfeld_coefficient_mJ_per_K2_per_mol_of_atoms": 1.39, "density_g_per_cm3": 12.55, "volume_Å3_per_atom": 16.91, "magnetic_order": "none", "formation_energy_with_spin_orbit_eV_per_atom": -0.899, "band_gap_with_spin_orbit_eV": 0.0, "states_at_fermi_level_with_spin_orbit_per_eV_per_atom": 0.6, "dimensions_of_bonding": 3, "is_polar": false, "nearest_neighbours_Å": {"Hf–Rh": 2.77, "Mg–Rh": 2.82}, "neighbours": {"Mg": "8 Rh (4 at 2.82 and 4 at 2.88 Å) and 6 Hf (2 at 3.13 and 4 at 3.23 Å)", "Hf1": "8 Rh (4 at 2.77 and 4 at 2.85 Å), 2 Mg at 3.13 Å and 4 Hf at 3.27 Å", "Hf2": "8 Rh (2 at 2.77, 2 at 2.78 and 4 at 2.79 Å) and 6 Hf (2 at 3.13, 2 at 3.27 and 2 at 3.35 Å)", "Hf3": "8 Rh (2 at 2.77, 2 at 2.80 and 4 at 2.81 Å), 4 Hf (2 at 3.13 and 2 at 3.35 Å) and 2 Mg at 3.23 Å", "Rh1": "6 Hf at 2.77 Å, 2 Mg at 2.82 Å and 2 Rh at 3.04 and 3.23 Å", "Rh2": "7 Hf at 2.78 to 2.85 Å, 1 Mg at 2.88 Å and 4 Rh (1 at 3.09, 1 at 3.18 and 2 at 3.19 Å)"}, "lowest_mixture_of_other_formulas": [{"formula": "HfRh", "space_group": "Cmcm", "share_of_atoms": 0.667, "formation_energy_eV_per_atom": -0.946, "structure_is_by_analogy": true}, {"formula": "MgHfRh2", "space_group": "Fm-3m", "share_of_atoms": 0.333, "formation_energy_eV_per_atom": -0.906, "structure_is_from": "the Materials Project"}], "energy_above_that_mixture_meV_per_atom": 41}, "notes_on_the_results": {"notes": ["No lower state came from starting with parallel or opposed spins."]}, "run_times": {"relaxation_and_ground_state": ["The learned potential PET-MAD, first guess at the structure, which DFT may not use (12 atoms): 13 s on 4 vCPUs (AMD EPYC).", "r²SCAN single point, 17 runs (12 atoms): from 16 s (160 k-points, light settings) to 68 s (160 k-points, spin-polarised, light settings) on 4 vCPUs (Intel Xeon), summing to 11 min.", "r²SCAN single point, 3 runs: from 22 s (12 atoms, 480 k-points) to 43 s (24 atoms, 80 k-points, spin-polarised, light settings) on 16 vCPUs (Intel Xeon), summing to 1.8 min.", "r²SCAN relaxation, 2 runs (12 atoms): 23 s (480 k-points, 4 steps) and 37 s (192 k-points, 12 steps) on 16 vCPUs (Intel Xeon).", "r²SCAN single point with band energies (12 atoms, 240 k-points, bands at 220 k-points): 24 s on 16 vCPUs (Intel Xeon).", "r²SCAN single point with density of states (12 atoms, 135 k-points, 1,080-point k-mesh for the density of states): 21 s on 16 vCPUs (Intel Xeon).", "r²SCAN+SOC single point with density of states (12 atoms, 135 k-points, 1,080-point k-mesh for the density of states): 98 s on 16 vCPUs (Intel Xeon).", "Together these used 2.1 vCPU-hours."]}}